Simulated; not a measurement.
{"formula": "Zr3CoSi2", "space_group": "Pnma", "property": "relaxed structure and formation energy", "method": {"name": "r²SCAN", "program": "dft", "known_error": "On magnetic metals in our tests, it missed measured formation enthalpies by 0.08 eV per atom and volumes by 2% on average. Its competing phases and elements may have used any of our builds. Put on one zero, their energies agreed within 0.13 meV per atom in nine of ten, but about one magnetic run in fifty ended in another state."}, "notes": ["A learned potential took the relaxation's first steps, and DFT finished it. No distortion of lower symmetry was looked for, except any that an order of spins or orbitals brings, so the crystal may be unstable against one.", "The hull is built from a list of measured and predicted phases of these elements, in the same method. Most of those were relaxed by a learned potential and then loosely by DFT, which in a few left the potential's cell as it was.", "In our tests the cohesive energies of 22 transition metals missed by 0.4 eV per atom on average, and a compound carries its elements' errors in proportion.", "The states at the Fermi level are averaged over about 0.1 eV.", "A label such as Zr1 counts that element's sites, in the structure's order.", "The formation energy is relative to ω-Zr (lower in r²SCAN than its usual form), ferromagnetic fcc Co (lower in r²SCAN than its usual form) and diamond Si.", "Our list of phases has no other structure of this formula, so none was compared.", "r²SCAN puts the magnetic metals Cr, Fe and Co too low in energy beside many of their compounds, so one that has been made can seem unstable, most of all where that element is among its competing phases. In our tests, the formation energies of CoSb, Co₂P, Zr₂Co, HfCo₂, FeGe, FeSi and Cr₃Si lay about 0.1 to 0.2 eV per atom above measured ones, but those of Pt's alloys with Cr or Fe (CrPt₃, FePt, FePt₃ and Fe₃Pt) lay about as far below."], "caution": "Some of these results are doubtful; see the notes after them.", "structure": {"cell": {"a": 10.597, "b": 3.858, "c": 10.418}, "sites": [["Zr", "4c", 0.0511, 0.25, 0.1233], ["Zr", "4c", 0.2109, 0.25, 0.8062], ["Zr", "4c", 0.3799, 0.25, 0.065], ["Co", "4c", 0.1349, 0.25, 0.3597], ["Si", "4c", 0.3061, 0.25, 0.5025], ["Si", "4c", 0.4763, 0.25, 0.813]], "relaxed_in": "r²SCAN", "before_relaxation": {"source": "a guess, made by putting other elements into a known structure and scaling its cell", "space_group": "Pnma", "cell": {"a": 10.687, "b": 3.869, "c": 10.39}, "sites": [["Zr", "4c", 0.0469, 0.25, 0.121], ["Zr", "4c", 0.206, 0.25, 0.8082], ["Zr", "4c", 0.3777, 0.25, 0.0685], ["Co", "4c", 0.1365, 0.25, 0.3643], ["Si", "4c", 0.3077, 0.25, 0.507], ["Si", "4c", 0.4751, 0.25, 0.8143]]}}, "values": {"formation_energy_eV_per_atom": -0.773, "energy_above_hull_meV_per_atom": 49, "cohesive_energy_eV_per_atom": 5.96, "band_gap_eV": 0.0, "states_at_fermi_level_per_eV_per_atom": 0.54, "unenhanced_sommerfeld_coefficient_mJ_per_K2_per_mol_of_atoms": 1.28, "density_g_per_cm3": 6.06, "volume_Å3_per_atom": 17.75, "magnetic_order": "antiferromagnetic", "kind_of_order_is_decided_in_this_method": true, "net_moment_μB_per_formula_unit": 0.0, "dimensions_of_bonding": 3, "is_polar": false, "nearest_neighbours_Å": {"Co–Si": 2.31, "Zr–Co": 2.59, "Zr–Si": 2.76}, "neighbours": {"Zr1": "1 Co at 2.62 Å, 5 Si (2 at 2.76, 2 at 2.78 and 1 at 2.91 Å) and 9 Zr at 3.39 to 3.72 Å", "Zr2": "2 Co at 2.59 Å, 5 Si (4 at 2.78 to 2.82 and 1 at 3.32 Å) and 8 Zr at 3.24 to 3.71 Å", "Zr3": "5 Si (2 at 2.77, 1 at 2.82 and 2 at 2.83 Å), 3 Co (1 at 2.81 and 2 at 2.88 Å) and 7 Zr at 3.24 to 3.72 Å", "Co": "3 Si (2 at 2.31 and 1 at 2.35 Å) and 6 Zr at 2.59 to 2.88 Å", "Si1": "1 Co at 2.35 Å and 8 Zr (7 at 2.76 to 2.91 and 1 at 3.32 Å)", "Si2": "2 Co at 2.31 Å (113° apart) and 7 Zr at 2.77 to 2.82 Å"}, "shortest_distances_of_other_pairs_Å": {"Si–Si": 3.7, "Co–Co": 3.86}, "lowest_mixture_of_other_formulas": [{"formula": "Zr3Si2", "space_group": "P4/mbm", "share_of_atoms": 0.556, "formation_energy_eV_per_atom": -0.928, "structure_is_from": "the Materials Project"}, {"formula": "ZrCoSi", "space_group": "Pnma", "share_of_atoms": 0.333, "formation_energy_eV_per_atom": -0.814, "structure_is_from": "the Materials Project"}, {"formula": "ZrCo", "space_group": "Pm-3m", "share_of_atoms": 0.111, "formation_energy_eV_per_atom": -0.318, "structure_is_from": "the Materials Project"}], "energy_above_that_mixture_meV_per_atom": 49}, "notes_on_the_results": {"notes": ["Only some starts reach its moments, and DFT often gives such a metal moments that the real one lacks, so this one's may not be real."]}, "run_times": {"relaxation_and_ground_state": ["The learned potential PET-OMat, first guess at the structure, which DFT may not use (24 atoms): 9 s on 4 vCPUs (Intel Xeon).", "r²SCAN single point, 4 runs (24 atoms): from 26 s (80 k-points, light settings) to 59 s (84 k-points, light settings) on 4 vCPUs (Intel Xeon), summing to 2.7 min.", "r²SCAN single point, 16 runs: from 13 s (24 atoms, 96 k-points, light settings) to 3.2 min (48 atoms, 40 k-points, spin-polarised, light settings) on 16 vCPUs, summing to 20 min.", "r²SCAN relaxation, 5 runs (24 atoms, 90 k-points, spin-polarised): from 79 s (5 steps) to 1.9 min (6 steps) on 16 vCPUs (Intel Xeon), summing to 8.8 min.", "r²SCAN single point with band energies (24 atoms, 224 k-points, bands at 179 k-points, spin-polarised): 4.3 min on 16 vCPUs (Intel Xeon).", "Together these used 9.1 vCPU-hours."]}}